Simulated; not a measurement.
{"material": "amorphous Be₀.₆Nb₀.₄O₁.₆ on GaN", "family": "amorphous insulators on GaN and silicon carbide", "design": {"channel": "GaN", "host": "Be", "guest": "Nb", "share": 0.4, "nitrogen": 0}, "what": "one periodic stack of amorphous Be₀.₆Nb₀.₄O₁.₆ and GaN(0001), with two interfaces", "formula": "Be30Ga120Nb20H18N120O89", "method": "Quenched from the melt with the learned potential PET-MAD, and partly relaxed in r²SCAN with the channel's inner planes held. The barriers use this stack's line-up, HSE06 edges for the channel, and dielectric-dependent PBE0 edges for the vibrating glass. The channel is two mirrored halves, whose backs are capped with hydrogen and face each other across a gap.", "check_against_measurements": {"summary": "Barriers for holes were compared with 18 photoemission values from three groups, mostly of simple oxides on GaN. A change of insulator within one group's values was 0.63 eV off, against 1.03 eV for predicting no change, but among the metal oxides alone it was hardly better than predicting no change. Barriers for electrons failed the same check (1.6 eV off, no better than no change), and oxynitrides, the interface's own dipole and the other properties are unchecked.", "properties": {"barrier for holes": {"bar": "missed, with an error in a change of 0.63 eV, where 0.5 was allowed and predicting no change gives 1.03", "least_change_taken_as_resolved": "0.65 eV"}}, "failed": {"barrier for electrons": "an error in a change of 1.63 eV, against a bar of 0.50 and 1.60 for predicting no change"}}, "known_limit": "Against 12 measured cases on GaN and SiC, ten of this method's conduction edges were within about 0.8 eV, as often high as low. MgO's was about 3 eV too low, and that of an oxide of Al and Ti 1.5 eV too high. So a change in the barrier for electrons between insulators was no better than predicting none.", "caveats": ["By our own rule, a cell is partly crystallised if its cations' strongest Bragg peak is over half a perfect crystal's. Glassy ones have 0.15 to 0.4 of it, and some lie between.", "The hybrid's gaps of these glasses can miss those of real films by about 2 eV either way. Silica's is 9.9 eV against a measured 8.9 (Afanas'ev and Stesmans, 2000), and MgO's barriers on GaN are 2.3 eV for holes and 0.1 for electrons, against a measured 1.2 and 2.8 (Supardan and colleagues, 2019)."], "quench_ps": 13.8, "partly_crystallised": false, "strongest_bragg_peak_of_the_cations": 0.179, "barriers_ev": {"electrons": 1.231, "holes": 1.503}, "r2scan_gap_at_one_k_point_ev": 2.004, "largest_force_left_ev_angstrom": 0.066, "structure_from_learned_potential": {"lattice_angstrom": [[9.567, 5.524, 0.0], [-9.567, 5.524, 0.0], [0.0, 0.0, 48.895]], "sites_fractional": [["Ga", 0.9981, 0.5019, 0.5733], ["Ga", 0.1665, 0.8372, 0.5721], ["Ga", 0.9946, 0.0003, 0.5742], ["Ga", 0.1621, 0.3353, 0.5745], ["Ga", 0.3333, 0.6682, 0.5665], ["Ga", 0.3302, 0.1725, 0.5739], ["Ga", 0.499, 0.5012, 0.5748], ["Ga", 0.6681, 0.8341, 0.5759], ["Ga", 0.5008, 0.0056, 0.5718], ["Ga", 0.6682, 0.3396, 0.5717], ["Ga", 0.8382, 0.6726, 0.5739], ["Ga", 0.8349, 0.1731, 0.5749], ["N", 0.1669, 0.6693, 0.56], ["N", 0.3334, 0.0063, 0.5607], ["N", 0.1611, 0.1686, 0.5609], ["N", 0.332, 0.5001, 0.5602], ["N", 0.5013, 0.8362, 0.5607], ["N", 0.4987, 0.3369, 0.5604], ["N", 0.6669, 0.6674, 0.5616], ["N", 0.8258, 0.0025, 0.5611], ["N", 0.6684, 0.1717, 0.5605], ["N", 0.8358, 0.5065, 0.5594], ["N", 0.0019, 0.8367, 0.5597], ["N", 0.0008, 0.3377, 0.5601], ["Ga", 0.1647, 0.6665, 0.5197], ["Ga", 0.3332, 0.0014, 0.5206], ["Ga", 0.1652, 0.1664, 0.5211], ["Ga", 0.333, 0.4977, 0.52], ["Ga", 0.5026, 0.8352, 0.5201], ["Ga", 0.4997, 0.3338, 0.5207], ["Ga", 0.6669, 0.6667, 0.5214], ["Ga", 0.8323, 0.0005, 0.5213], ["Ga", 0.6685, 0.1681, 0.5206], ["Ga", 0.8339, 0.5015, 0.5203], ["Ga", 0.9995, 0.8337, 0.5204], ["Ga", 0.0002, 0.3335, 0.5207], ["N", 0.0, 0.5, 0.5076], ["N", 0.1667, 0.8333, 0.5076], ["N", 0.0, 0.0, 0.5076], ["N", 0.1667, 0.3333, 0.5076], ["N", 0.3333, 0.6667, 0.5076], ["N", 0.3333, 0.1667, 0.5076], ["N", 0.5, 0.5, 0.5076], ["N", 0.6667, 0.8333, 0.5076], ["N", 0.5, 0.0, 0.5076], ["N", 0.6667, 0.3333, 0.5076], ["N", 0.8333, 0.6667, 0.5076], ["N", 0.8333, 0.1667, 0.5076], ["Ga", 0.0, 0.5, 0.4676], ["Ga", 0.1667, 0.8333, 0.4676], ["Ga", 0.0, 0.0, 0.4676], ["Ga", 0.1667, 0.3333, 0.4676], ["Ga", 0.3333, 0.6667, 0.4676], ["Ga", 0.3333, 0.1667, 0.4676], ["Ga", 0.5, 0.5, 0.4676], ["Ga", 0.6667, 0.8333, 0.4676], ["Ga", 0.5, 0.0, 0.4676], ["Ga", 0.6667, 0.3333, 0.4676], ["Ga", 0.8333, 0.6667, 0.4676], ["Ga", 0.8333, 0.1667, 0.4676], ["N", 0.1667, 0.6667, 0.4545], ["N", 0.3333, 1.0, 0.4545], ["N", 0.1667, 0.1667, 0.4545], ["N", 0.3333, 0.5, 0.4545], ["N", 0.5, 0.8333, 0.4545], ["N", 0.5, 0.3333, 0.4545], ["N", 0.6667, 0.6667, 0.4545], ["N", 0.8333, 1.0, 0.4545], ["N", 0.6667, 0.1667, 0.4545], ["N", 0.8333, 0.5, 0.4545], ["N", 0.0, 0.8333, 0.4545], ["N", 1.0, 0.3333, 0.4545], ["Ga", 0.1667, 0.6667, 0.4145], ["Ga", 0.3333, 1.0, 0.4145], ["Ga", 0.1667, 0.1667, 0.4145], ["Ga", 0.3333, 0.5, 0.4145], ["Ga", 0.5, 0.8333, 0.4145], ["Ga", 0.5, 0.3333, 0.4145], ["Ga", 0.6667, 0.6667, 0.4145], ["Ga", 0.8333, 1.0, 0.4145], ["Ga", 0.6667, 0.1667, 0.4145], ["Ga", 0.8333, 0.5, 0.4145], ["Ga", 0.0, 0.8333, 0.4145], ["Ga", 1.0, 0.3333, 0.4145], ["N", 0.0, 0.5, 0.4014], ["N", 0.1667, 0.8333, 0.4014], ["N", 0.0, 0.0, 0.4014], ["N", 0.1667, 0.3333, 0.4014], ["N", 0.3333, 0.6667, 0.4014], ["N", 0.3333, 0.1667, 0.4014], ["N", 0.5, 0.5, 0.4014], ["N", 0.6667, 0.8333, 0.4014], ["N", 0.5, 0.0, 0.4014], ["N", 0.6667, 0.3333, 0.4014], ["N", 0.8333, 0.6667, 0.4014], ["N", 0.8333, 0.1667, 0.4014], ["Ga", 0.0, 0.5, 0.3614], ["Ga", 0.1667, 0.8333, 0.3614], ["Ga", 0.0, 0.0, 0.3614], ["Ga", 0.1667, 0.3333, 0.3614], ["Ga", 0.3333, 0.6667, 0.3614], ["Ga", 0.3333, 0.1667, 0.3614], ["Ga", 0.5, 0.5, 0.3614], ["Ga", 0.6667, 0.8333, 0.3614], ["Ga", 0.5, 0.0, 0.3614], ["Ga", 0.6667, 0.3333, 0.3614], ["Ga", 0.8333, 0.6667, 0.3614], ["Ga", 0.8333, 0.1667, 0.3614], ["N", 0.1667, 0.6667, 0.3483], ["N", 0.3333, 1.0, 0.3483], ["N", 0.1667, 0.1667, 0.3483], ["N", 0.3333, 0.5, 0.3483], ["N", 0.5, 0.8333, 0.3483], ["N", 0.5, 0.3333, 0.3483], ["N", 0.6667, 0.6667, 0.3483], ["N", 0.8333, 1.0, 0.3483], ["N", 0.6667, 0.1667, 0.3483], ["N", 0.8333, 0.5, 0.3483], ["N", 0.0, 0.8333, 0.3483], ["N", 1.0, 0.3333, 0.3483], ["H", 0.3333, 1.0, 0.3274], ["H", 0.1667, 0.1667, 0.3274], ["H", 0.3333, 0.5, 0.3274], ["H", 0.5, 0.8333, 0.3274], ["H", 0.6667, 0.6667, 0.3274], ["H", 0.6667, 0.1667, 0.3274], ["H", 0.8333, 0.5, 0.3274], ["H", 0.0, 0.8333, 0.3274], ["H", 1.0, 0.3333, 0.3274], ["Ga", 0.9959, 0.4924, 0.9985], ["Ga", 0.1667, 0.8356, 0.9983], ["Ga", 0.994, 0.9947, 0.9994], ["Ga", 0.1659, 0.331, 1.0], ["Ga", 0.3319, 0.6648, 0.9983], ["Ga", 0.3312, 0.1658, 0.9994], ["Ga", 0.4967, 0.4968, 0.0006], ["Ga", 0.6689, 0.8348, 0.0018], ["Ga", 0.5003, 0.9982, 0.0072], ["Ga", 0.6655, 0.3332, 0.0008], ["Ga", 0.8361, 0.6663, 0.9979], ["Ga", 0.8369, 0.1638, 0.9996], ["N", 0.1644, 0.6656, 0.0107], ["N", 0.3345, 0.0012, 0.0135], ["N", 0.1627, 0.1621, 0.0128], ["N", 0.3307, 0.5005, 0.0132], ["N", 0.4971, 0.8297, 0.0141], ["N", 0.4978, 0.3301, 0.0135], ["N", 0.6661, 0.6643, 0.0122], ["N", 0.8329, 0.9991, 0.0147], ["N", 0.6693, 0.1659, 0.0127], ["N", 0.8329, 0.4984, 0.0126], ["N", 0.002, 0.8331, 0.0132], ["N", 0.9997, 0.3308, 0.0137], ["Ga", 0.1662, 0.6665, 0.0517], ["Ga", 0.3313, 0.0002, 0.0537], ["Ga", 0.1654, 0.1659, 0.0526], ["Ga", 0.3326, 0.5, 0.0529], ["Ga", 0.4994, 0.8308, 0.054], ["Ga", 0.4993, 0.3327, 0.0531], ["Ga", 0.6673, 0.6659, 0.0525], ["Ga", 0.8342, 0.0005, 0.0536], ["Ga", 0.6694, 0.1684, 0.0536], ["Ga", 0.8343, 0.5009, 0.0525], ["Ga", 0.0001, 0.8334, 0.0526], ["Ga", 0.0005, 0.3334, 0.0529], ["N", 0.0, 0.5, 0.0662], ["N", 0.1667, 0.8333, 0.0662], ["N", 0.0, 0.0, 0.0662], ["N", 0.1667, 0.3333, 0.0662], ["N", 0.3333, 0.6667, 0.0662], ["N", 0.3333, 0.1667, 0.0662], ["N", 0.5, 0.5, 0.0662], ["N", 0.6667, 0.8333, 0.0662], ["N", 0.5, 0.0, 0.0662], ["N", 0.6667, 0.3333, 0.0662], ["N", 0.8333, 0.6667, 0.0662], ["N", 0.8333, 0.1667, 0.0662], ["Ga", 0.0, 0.5, 0.1062], ["Ga", 0.1667, 0.8333, 0.1062], ["Ga", 0.0, 0.0, 0.1062], ["Ga", 0.1667, 0.3333, 0.1062], ["Ga", 0.3333, 0.6667, 0.1062], ["Ga", 0.3333, 0.1667, 0.1062], ["Ga", 0.5, 0.5, 0.1062], ["Ga", 0.6667, 0.8333, 0.1062], ["Ga", 0.5, 0.0, 0.1062], ["Ga", 0.6667, 0.3333, 0.1062], ["Ga", 0.8333, 0.6667, 0.1062], ["Ga", 0.8333, 0.1667, 0.1062], ["N", 0.1667, 0.6667, 0.1193], ["N", 0.3333, 1.0, 0.1193], ["N", 0.1667, 0.1667, 0.1193], ["N", 0.3333, 0.5, 0.1193], ["N", 0.5, 0.8333, 0.1193], ["N", 0.5, 0.3333, 0.1193], ["N", 0.6667, 0.6667, 0.1193], ["N", 0.8333, 1.0, 0.1193], ["N", 0.6667, 0.1667, 0.1193], ["N", 0.8333, 0.5, 0.1193], ["N", 0.0, 0.8333, 0.1193], ["N", 1.0, 0.3333, 0.1193], ["Ga", 0.1667, 0.6667, 0.1594], ["Ga", 0.3333, 1.0, 0.1594], ["Ga", 0.1667, 0.1667, 0.1594], ["Ga", 0.3333, 0.5, 0.1594], ["Ga", 0.5, 0.8333, 0.1594], ["Ga", 0.5, 0.3333, 0.1594], ["Ga", 0.6667, 0.6667, 0.1594], ["Ga", 0.8333, 1.0, 0.1594], ["Ga", 0.6667, 0.1667, 0.1594], ["Ga", 0.8333, 0.5, 0.1594], ["Ga", 0.0, 0.8333, 0.1594], ["Ga", 1.0, 0.3333, 0.1594], ["N", 0.0, 0.5, 0.1724], ["N", 0.1667, 0.8333, 0.1724], ["N", 0.0, 0.0, 0.1724], ["N", 0.1667, 0.3333, 0.1724], ["N", 0.3333, 0.6667, 0.1724], ["N", 0.3333, 0.1667, 0.1724], ["N", 0.5, 0.5, 0.1724], ["N", 0.6667, 0.8333, 0.1724], ["N", 0.5, 0.0, 0.1724], ["N", 0.6667, 0.3333, 0.1724], ["N", 0.8333, 0.6667, 0.1724], ["N", 0.8333, 0.1667, 0.1724], ["Ga", 0.0, 0.5, 0.2125], ["Ga", 0.1667, 0.8333, 0.2125], ["Ga", 0.0, 0.0, 0.2125], ["Ga", 0.1667, 0.3333, 0.2125], ["Ga", 0.3333, 0.6667, 0.2125], ["Ga", 0.3333, 0.1667, 0.2125], ["Ga", 0.5, 0.5, 0.2125], ["Ga", 0.6667, 0.8333, 0.2125], ["Ga", 0.5, 0.0, 0.2125], ["Ga", 0.6667, 0.3333, 0.2125], ["Ga", 0.8333, 0.6667, 0.2125], ["Ga", 0.8333, 0.1667, 0.2125], ["N", 0.1667, 0.6667, 0.2256], ["N", 0.3333, 1.0, 0.2256], ["N", 0.1667, 0.1667, 0.2256], ["N", 0.3333, 0.5, 0.2256], ["N", 0.5, 0.8333, 0.2256], ["N", 0.5, 0.3333, 0.2256], ["N", 0.6667, 0.6667, 0.2256], ["N", 0.8333, 1.0, 0.2256], ["N", 0.6667, 0.1667, 0.2256], ["N", 0.8333, 0.5, 0.2256], ["N", 0.0, 0.8333, 0.2256], ["N", 1.0, 0.3333, 0.2256], ["H", 0.3333, 1.0, 0.2464], ["H", 0.1667, 0.1667, 0.2464], ["H", 0.3333, 0.5, 0.2464], ["H", 0.5, 0.8333, 0.2464], ["H", 0.6667, 0.6667, 0.2464], ["H", 0.6667, 0.1667, 0.2464], ["H", 0.8333, 0.5, 0.2464], ["H", 0.0, 0.8333, 0.2464], ["H", 1.0, 0.3333, 0.2464], ["O", 0.2178, 0.6325, 0.7145], ["Nb", 0.3036, 0.6392, 0.9186], ["O", 0.4029, 0.9067, 0.7309], ["O", 0.8664, 0.154, 0.9626], ["O", 0.6106, 0.073, 0.6939], ["Nb", 0.3208, 0.3351, 0.9391], ["Nb", 0.4415, 0.5175, 0.7931], ["O", 0.027, 0.666, 0.6575], ["Nb", 0.1821, 0.836, 0.6463], ["O", 0.8367, 0.031, 0.6965], ["O", 0.1567, 0.325, 0.962], ["Nb", 0.5981, 0.9162, 0.8399], ["Nb", 0.6593, 0.2372, 0.8024], ["Be", 0.3184, 0.3521, 0.622], ["O", 0.1411, 0.3642, 0.7114], ["O", 0.9788, 0.4379, 0.9626], ["O", 0.865, 0.6779, 0.9617], ["Be", 0.6774, 0.8432, 0.6425], ["Be", 0.3267, 0.1697, 0.6389], ["Be", 0.829, 0.3878, 0.7132], ["O", 0.7555, 0.9144, 0.8198], ["Nb", 0.5112, 0.0216, 0.6458], ["Be", 0.477, 0.6742, 0.6829], ["O", 0.3466, 0.8332, 0.6569], ["O", 0.4713, 0.76, 0.8259], ["O", 0.0202, 0.4388, 0.8033], ["O", 0.1188, 0.4437, 0.8572], ["O", 0.1997, 0.6755, 0.8326], ["O", 0.5115, 0.011, 0.609], ["O", 0.3145, 0.2923, 0.6542], ["O", 0.7999, 0.3528, 0.8354], ["Nb", 0.9679, 0.3277, 0.8371], ["O", 0.1751, 0.3589, 0.6128], ["O", 0.0044, 0.1907, 0.6571], ["O", 0.7179, 0.1059, 0.8119], ["O", 0.8495, 0.2683, 0.724], ["O", 0.9835, 0.1854, 0.8213], ["O", 0.3057, 0.1659, 0.9621], ["O", 0.6239, 0.6571, 0.796], ["Nb", 0.9772, 0.9776, 0.6792], ["Be", 0.4208, 0.293, 0.8334], ["Nb", 0.0111, 0.3295, 0.6372], ["Be", 0.7035, 0.6706, 0.6677], ["O", 0.8604, 0.6834, 0.6121], ["O", 0.339, 0.0459, 0.6488], ["O", 0.9448, 0.9597, 0.6087], ["O", 0.2904, 0.8244, 0.7839], ["Be", 0.4225, 0.3083, 0.7419], ["O", 0.6979, 0.6258, 0.6989], ["O", 0.9415, 0.8476, 0.7044], ["Be", 0.6322, 0.2229, 0.6856], ["Nb", 0.1881, 0.6415, 0.7965], ["O", 0.5151, 0.7825, 0.9205], ["O", 0.5987, 0.2071, 0.6547], ["Nb", 0.6583, 0.3393, 0.9267], ["O", 0.1192, 0.1347, 0.6997], ["O", 0.6435, 0.8808, 0.8735], ["O", 0.0844, 0.942, 0.6543], ["O", 0.4519, 0.4586, 0.9645], ["Nb", 0.4501, 0.1251, 0.8758], ["O", 0.5046, 0.0272, 0.853], ["O", 0.9783, 0.6417, 0.7988], ["O", 0.9923, 0.5082, 0.6104], ["Be", 0.7153, 0.0289, 0.6811], ["O", 0.8381, 0.4759, 0.9203], ["O", 0.2042, 0.8925, 0.9625], ["Be", 0.3565, 0.7519, 0.7189], ["Be", 0.9312, 0.82, 0.9489], ["O", 0.3398, 0.0161, 0.9056], ["O", 0.8136, 0.8311, 0.6535], ["O", 0.3748, 0.6975, 0.9615], ["O", 0.1174, 0.4837, 0.6656], ["Be", 0.7539, 0.7982, 0.8024], ["O", 0.6934, 0.3814, 0.6082], ["O", 0.4562, 0.4975, 0.6119], ["Be", 0.0028, 0.5261, 0.6744], ["O", 0.3825, 0.3966, 0.8223], ["O", 0.5652, 0.683, 0.6572], ["O", 0.6584, 0.9673, 0.6528], ["O", 0.6153, 0.3046, 0.8782], ["O", 0.3248, 0.2161, 0.6095], ["O", 0.4933, 0.7921, 0.7027], ["O", 0.7155, 0.5349, 0.6568], ["Be", 0.822, 0.9938, 0.9532], ["O", 0.7757, 0.3631, 0.7778], ["O", 0.6607, 0.1699, 0.9156], ["Nb", 0.8278, 0.1654, 0.9061], ["Be", 0.8426, 0.0694, 0.8121], ["Nb", 0.9646, 0.1934, 0.7216], ["Be", 0.2151, 0.6058, 0.8585], ["Be", 0.0026, 0.3063, 0.953], ["O", 0.4192, 0.3411, 0.7109], ["O", 0.6238, 0.7822, 0.612], ["O", 0.6679, 0.8745, 0.9653], ["O", 0.8499, 0.6634, 0.7448], ["O", 0.8733, 0.2185, 0.6111], ["O", 0.9873, 0.3027, 0.9197], ["O", 0.5711, 0.3189, 0.8255], ["Nb", 0.2794, 0.3282, 0.6907], ["Be", 0.0744, 0.5787, 0.728], ["O", 0.6481, 0.3149, 0.9634], ["O", 0.9604, 0.5234, 0.7057], ["O", 0.9409, 0.9551, 0.9628], ["O", 0.3013, 0.4699, 0.9167], ["O", 0.3502, 0.5254, 0.6861], ["Nb", 0.3448, 0.9883, 0.7591], ["Be", 0.6794, 0.3537, 0.8499], ["O", 0.8489, 0.1913, 0.869], ["O", 0.3061, 0.5712, 0.7845], ["O", 0.4933, 0.1004, 0.7856], ["O", 0.4914, 0.344, 0.9197], ["Be", 0.8227, 0.708, 0.7172], ["Be", 0.9805, 0.523, 0.9368], ["Be", 0.6894, 0.4886, 0.6884], ["O", 0.1325, 0.6185, 0.9261], ["O", 0.3458, 0.1697, 0.854], ["Be", 0.5276, 0.7885, 0.9515], ["O", 0.0277, 0.8726, 0.9226], ["O", 0.8951, 0.8454, 0.789], ["O", 0.3102, 0.6833, 0.8823], ["Be", 0.2017, 0.5153, 0.6937], ["O", 0.2014, 0.1668, 0.9184], ["O", 0.1802, 0.8289, 0.6093], ["Be", 0.5337, 0.6374, 0.6263], ["Be", 0.8901, 0.8303, 0.625], ["Nb", 0.9759, 0.7597, 0.7717], ["O", 0.1484, 0.9114, 0.7573], ["Nb", 0.8307, 0.5017, 0.6313], ["Be", 0.936, 0.4855, 0.7821], ["O", 0.9684, 0.1306, 0.7535], ["Be", 0.5212, 0.9408, 0.7097], ["Nb", 0.2022, 0.0029, 0.9327], ["O", 0.0532, 0.5772, 0.759], ["O", 0.7878, 0.9846, 0.9186], ["Be", 0.6476, 0.8681, 0.9043], ["O", 0.4405, 0.4119, 0.7642], ["O", 0.3818, 0.1554, 0.7447], ["O", 0.8733, 0.3922, 0.6556], ["O", 0.6876, 0.3596, 0.701]]}, "structure_after_r2scan": {"lattice_angstrom": [[9.567, 5.524, 0.0], [-9.567, 5.524, 0.0], [0.0, 0.0, 48.895]], "sites_fractional": [["Ga", 0.9987, 0.4996, 0.5732], ["Ga", 0.1667, 0.8352, 0.5724], ["Ga", 0.9955, 0.9975, 0.575], ["Ga", 0.1622, 0.333, 0.5747], ["Ga", 0.333, 0.6665, 0.567], ["Ga", 0.3304, 0.1703, 0.5738], ["Ga", 0.4985, 0.499, 0.5749], ["Ga", 0.6668, 0.8307, 0.5762], ["Ga", 0.5015, 0.0037, 0.5722], ["Ga", 0.6681, 0.3372, 0.5721], ["Ga", 0.8381, 0.6695, 0.574], ["Ga", 0.8351, 0.1706, 0.5753], ["N", 0.1666, 0.6675, 0.56], ["N", 0.3341, 0.0042, 0.5609], ["N", 0.161, 0.1664, 0.561], ["N", 0.3317, 0.4983, 0.5605], ["N", 0.5015, 0.8343, 0.5609], ["N", 0.4995, 0.3354, 0.5605], ["N", 0.6669, 0.6651, 0.5617], ["N", 0.827, 0.9997, 0.5617], ["N", 0.6692, 0.1701, 0.5607], ["N", 0.8356, 0.5039, 0.5596], ["N", 0.0019, 0.8343, 0.5599], ["N", 0.0008, 0.335, 0.5603], ["Ga", 0.1648, 0.6664, 0.5198], ["Ga", 0.3333, 0.0013, 0.5208], ["Ga", 0.165, 0.1661, 0.5212], ["Ga", 0.3329, 0.4975, 0.5202], ["Ga", 0.5026, 0.835, 0.5202], ["Ga", 0.5, 0.3338, 0.5208], ["Ga", 0.667, 0.6664, 0.5215], ["Ga", 0.8325, 0.0002, 0.5217], ["Ga", 0.6685, 0.168, 0.5208], ["Ga", 0.8337, 0.5012, 0.5204], ["Ga", 0.9996, 0.8336, 0.5206], ["Ga", 0.0001, 0.3331, 0.5208], ["N", 0.0, 0.5, 0.5076], ["N", 0.1667, 0.8333, 0.5076], ["N", 0.0, 0.0, 0.5076], ["N", 0.1667, 0.3333, 0.5076], ["N", 0.3333, 0.6667, 0.5076], ["N", 0.3333, 0.1667, 0.5076], ["N", 0.5, 0.5, 0.5076], ["N", 0.6667, 0.8333, 0.5076], ["N", 0.5, 0.0, 0.5076], ["N", 0.6667, 0.3333, 0.5076], ["N", 0.8333, 0.6667, 0.5076], ["N", 0.8333, 0.1667, 0.5076], ["Ga", 0.0, 0.5, 0.4676], ["Ga", 0.1667, 0.8333, 0.4676], ["Ga", 0.0, 0.0, 0.4676], ["Ga", 0.1667, 0.3333, 0.4676], ["Ga", 0.3333, 0.6667, 0.4676], ["Ga", 0.3333, 0.1667, 0.4676], ["Ga", 0.5, 0.5, 0.4676], ["Ga", 0.6667, 0.8333, 0.4676], ["Ga", 0.5, 0.0, 0.4676], ["Ga", 0.6667, 0.3333, 0.4676], ["Ga", 0.8333, 0.6667, 0.4676], ["Ga", 0.8333, 0.1667, 0.4676], ["N", 0.1667, 0.6667, 0.4545], ["N", 0.3333, 1.0, 0.4545], ["N", 0.1667, 0.1667, 0.4545], ["N", 0.3333, 0.5, 0.4545], ["N", 0.5, 0.8333, 0.4545], ["N", 0.5, 0.3333, 0.4545], ["N", 0.6667, 0.6667, 0.4545], ["N", 0.8333, 1.0, 0.4545], ["N", 0.6667, 0.1667, 0.4545], ["N", 0.8333, 0.5, 0.4545], ["N", 0.0, 0.8333, 0.4545], ["N", 1.0, 0.3333, 0.4545], ["Ga", 0.1667, 0.6667, 0.4145], ["Ga", 0.3333, 1.0, 0.4145], ["Ga", 0.1667, 0.1667, 0.4145], ["Ga", 0.3333, 0.5, 0.4145], ["Ga", 0.5, 0.8333, 0.4145], ["Ga", 0.5, 0.3333, 0.4145], ["Ga", 0.6667, 0.6667, 0.4145], ["Ga", 0.8333, 1.0, 0.4145], ["Ga", 0.6667, 0.1667, 0.4145], ["Ga", 0.8333, 0.5, 0.4145], ["Ga", 0.0, 0.8333, 0.4145], ["Ga", 1.0, 0.3333, 0.4145], ["N", 0.0, 0.5, 0.4014], ["N", 0.1667, 0.8333, 0.4014], ["N", 0.0, 0.0, 0.4014], ["N", 0.1667, 0.3333, 0.4014], ["N", 0.3333, 0.6667, 0.4014], ["N", 0.3333, 0.1667, 0.4014], ["N", 0.5, 0.5, 0.4014], ["N", 0.6667, 0.8333, 0.4014], ["N", 0.5, 0.0, 0.4014], ["N", 0.6667, 0.3333, 0.4014], ["N", 0.8333, 0.6667, 0.4014], ["N", 0.8333, 0.1667, 0.4014], ["Ga", 0.0, 0.5, 0.3614], ["Ga", 0.1667, 0.8333, 0.3614], ["Ga", 0.0, 0.0, 0.3614], ["Ga", 0.1667, 0.3333, 0.3614], ["Ga", 0.3333, 0.6667, 0.3614], ["Ga", 0.3333, 0.1667, 0.3614], ["Ga", 0.5, 0.5, 0.3614], ["Ga", 0.6667, 0.8333, 0.3614], ["Ga", 0.5, 0.0, 0.3614], ["Ga", 0.6667, 0.3333, 0.3614], ["Ga", 0.8333, 0.6667, 0.3614], ["Ga", 0.8333, 0.1667, 0.3614], ["N", 0.1667, 0.6667, 0.3483], ["N", 0.3333, 1.0, 0.3483], ["N", 0.1667, 0.1667, 0.3483], ["N", 0.3333, 0.5, 0.3483], ["N", 0.5, 0.8333, 0.3483], ["N", 0.5, 0.3333, 0.3483], ["N", 0.6667, 0.6667, 0.3483], ["N", 0.8333, 1.0, 0.3483], ["N", 0.6667, 0.1667, 0.3483], ["N", 0.8333, 0.5, 0.3483], ["N", 0.0, 0.8333, 0.3483], ["N", 1.0, 0.3333, 0.3483], ["H", 0.3333, 1.0, 0.3274], ["H", 0.1667, 0.1667, 0.3274], ["H", 0.3333, 0.5, 0.3274], ["H", 0.5, 0.8333, 0.3274], ["H", 0.6667, 0.6667, 0.3274], ["H", 0.6667, 0.1667, 0.3274], ["H", 0.8333, 0.5, 0.3274], ["H", 0.0, 0.8333, 0.3274], ["H", 1.0, 0.3333, 0.3274], ["Ga", 0.9971, 0.4925, 0.9985], ["Ga", 0.1687, 0.8365, 0.9986], ["Ga", 0.9947, 0.9947, 0.9997], ["Ga", 0.1674, 0.3313, 0.9999], ["Ga", 0.3329, 0.665, 0.9986], ["Ga", 0.3321, 0.1661, 0.9997], ["Ga", 0.498, 0.4973, 0.0008], ["Ga", 0.6694, 0.8352, 0.0019], ["Ga", 0.5012, 0.9987, 0.007], ["Ga", 0.6664, 0.3333, 0.0005], ["Ga", 0.8393, 0.6673, 0.998], ["Ga", 0.8384, 0.1643, 0.9996], ["N", 0.1654, 0.6659, 0.0109], ["N", 0.336, 0.0021, 0.0138], ["N", 0.1638, 0.1625, 0.0128], ["N", 0.3319, 0.5005, 0.0134], ["N", 0.4979, 0.8302, 0.0143], ["N", 0.4994, 0.3305, 0.0136], ["N", 0.6683, 0.6651, 0.012], ["N", 0.8338, 0.9996, 0.0148], ["N", 0.6706, 0.1665, 0.0126], ["N", 0.8338, 0.4982, 0.0126], ["N", 0.0039, 0.834, 0.0134], ["N", 0.0012, 0.3311, 0.0137], ["Ga", 0.1661, 0.6664, 0.0517], ["Ga", 0.3316, 0.0003, 0.0537], ["Ga", 0.1654, 0.1659, 0.0526], ["Ga", 0.3325, 0.4999, 0.0529], ["Ga", 0.4993, 0.831, 0.054], ["Ga", 0.4996, 0.3328, 0.0531], ["Ga", 0.6677, 0.666, 0.0524], ["Ga", 0.8344, 0.0007, 0.0536], ["Ga", 0.6695, 0.1686, 0.0534], ["Ga", 0.8343, 0.5008, 0.0524], ["Ga", 0.0004, 0.8336, 0.0526], ["Ga", 0.0007, 0.3334, 0.0529], ["N", 0.0, 0.5, 0.0662], ["N", 0.1667, 0.8333, 0.0662], ["N", 0.0, 0.0, 0.0662], ["N", 0.1667, 0.3333, 0.0662], ["N", 0.3333, 0.6667, 0.0662], ["N", 0.3333, 0.1667, 0.0662], ["N", 0.5, 0.5, 0.0662], ["N", 0.6667, 0.8333, 0.0662], ["N", 0.5, 0.0, 0.0662], ["N", 0.6667, 0.3333, 0.0662], ["N", 0.8333, 0.6667, 0.0662], ["N", 0.8333, 0.1667, 0.0662], ["Ga", 0.0, 0.5, 0.1062], ["Ga", 0.1667, 0.8333, 0.1062], ["Ga", 0.0, 0.0, 0.1062], ["Ga", 0.1667, 0.3333, 0.1062], ["Ga", 0.3333, 0.6667, 0.1062], ["Ga", 0.3333, 0.1667, 0.1062], ["Ga", 0.5, 0.5, 0.1062], ["Ga", 0.6667, 0.8333, 0.1062], ["Ga", 0.5, 0.0, 0.1062], ["Ga", 0.6667, 0.3333, 0.1062], ["Ga", 0.8333, 0.6667, 0.1062], ["Ga", 0.8333, 0.1667, 0.1062], ["N", 0.1667, 0.6667, 0.1193], ["N", 0.3333, 1.0, 0.1193], ["N", 0.1667, 0.1667, 0.1193], ["N", 0.3333, 0.5, 0.1193], ["N", 0.5, 0.8333, 0.1193], ["N", 0.5, 0.3333, 0.1193], ["N", 0.6667, 0.6667, 0.1193], ["N", 0.8333, 1.0, 0.1193], ["N", 0.6667, 0.1667, 0.1193], ["N", 0.8333, 0.5, 0.1193], ["N", 0.0, 0.8333, 0.1193], ["N", 1.0, 0.3333, 0.1193], ["Ga", 0.1667, 0.6667, 0.1594], ["Ga", 0.3333, 1.0, 0.1594], ["Ga", 0.1667, 0.1667, 0.1594], ["Ga", 0.3333, 0.5, 0.1594], ["Ga", 0.5, 0.8333, 0.1594], ["Ga", 0.5, 0.3333, 0.1594], ["Ga", 0.6667, 0.6667, 0.1594], ["Ga", 0.8333, 1.0, 0.1594], ["Ga", 0.6667, 0.1667, 0.1594], ["Ga", 0.8333, 0.5, 0.1594], ["Ga", 0.0, 0.8333, 0.1594], ["Ga", 1.0, 0.3333, 0.1594], ["N", 0.0, 0.5, 0.1724], ["N", 0.1667, 0.8333, 0.1724], ["N", 0.0, 0.0, 0.1724], ["N", 0.1667, 0.3333, 0.1724], ["N", 0.3333, 0.6667, 0.1724], ["N", 0.3333, 0.1667, 0.1724], ["N", 0.5, 0.5, 0.1724], ["N", 0.6667, 0.8333, 0.1724], ["N", 0.5, 0.0, 0.1724], ["N", 0.6667, 0.3333, 0.1724], ["N", 0.8333, 0.6667, 0.1724], ["N", 0.8333, 0.1667, 0.1724], ["Ga", 0.0, 0.5, 0.2125], ["Ga", 0.1667, 0.8333, 0.2125], ["Ga", 0.0, 0.0, 0.2125], ["Ga", 0.1667, 0.3333, 0.2125], ["Ga", 0.3333, 0.6667, 0.2125], ["Ga", 0.3333, 0.1667, 0.2125], ["Ga", 0.5, 0.5, 0.2125], ["Ga", 0.6667, 0.8333, 0.2125], ["Ga", 0.5, 0.0, 0.2125], ["Ga", 0.6667, 0.3333, 0.2125], ["Ga", 0.8333, 0.6667, 0.2125], ["Ga", 0.8333, 0.1667, 0.2125], ["N", 0.1667, 0.6667, 0.2256], ["N", 0.3333, 1.0, 0.2256], ["N", 0.1667, 0.1667, 0.2256], ["N", 0.3333, 0.5, 0.2256], ["N", 0.5, 0.8333, 0.2256], ["N", 0.5, 0.3333, 0.2256], ["N", 0.6667, 0.6667, 0.2256], ["N", 0.8333, 1.0, 0.2256], ["N", 0.6667, 0.1667, 0.2256], ["N", 0.8333, 0.5, 0.2256], ["N", 0.0, 0.8333, 0.2256], ["N", 1.0, 0.3333, 0.2256], ["H", 0.3333, 1.0, 0.2464], ["H", 0.1667, 0.1667, 0.2464], ["H", 0.3333, 0.5, 0.2464], ["H", 0.5, 0.8333, 0.2464], ["H", 0.6667, 0.6667, 0.2464], ["H", 0.6667, 0.1667, 0.2464], ["H", 0.8333, 0.5, 0.2464], ["H", 0.0, 0.8333, 0.2464], ["H", 1.0, 0.3333, 0.2464], ["O", 0.2213, 0.6228, 0.7151], ["Nb", 0.3058, 0.6422, 0.9186], ["O", 0.4068, 0.8927, 0.7327], ["O", 0.87, 0.1543, 0.9627], ["O", 0.6126, 0.0643, 0.6959], ["Nb", 0.3266, 0.338, 0.9391], ["Nb", 0.4471, 0.5056, 0.7924], ["O", 0.033, 0.6565, 0.657], ["Nb", 0.1855, 0.8296, 0.6465], ["O", 0.8365, 0.0225, 0.6976], ["O", 0.159, 0.3239, 0.9621], ["Nb", 0.612, 0.9174, 0.8403], ["Nb", 0.6625, 0.2265, 0.8031], ["Be", 0.3188, 0.3464, 0.6221], ["O", 0.1448, 0.3551, 0.7124], ["O", 0.9821, 0.4389, 0.9626], ["O", 0.8789, 0.6812, 0.9621], ["Be", 0.6785, 0.8359, 0.6434], ["Be", 0.3275, 0.1641, 0.6385], ["Be", 0.8333, 0.3835, 0.7134], ["O", 0.764, 0.9071, 0.8193], ["Nb", 0.5138, 0.0161, 0.6462], ["Be", 0.4819, 0.6647, 0.6839], ["O", 0.3505, 0.8295, 0.6578], ["O", 0.4776, 0.7686, 0.8262], ["O", 0.0214, 0.4241, 0.8027], ["O", 0.1158, 0.4279, 0.8577], ["O", 0.2007, 0.6562, 0.8323], ["O", 0.5185, 0.0066, 0.6093], ["O", 0.3136, 0.2846, 0.6542], ["O", 0.8023, 0.342, 0.8355], ["Nb", 0.9686, 0.3114, 0.8369], ["O", 0.1751, 0.3523, 0.6132], ["O", 0.0045, 0.1798, 0.6579], ["O", 0.7342, 0.1048, 0.8115], ["O", 0.8558, 0.2648, 0.7238], ["O", 0.9933, 0.1739, 0.8216], ["O", 0.3115, 0.1681, 0.9624], ["O", 0.6264, 0.6467, 0.7977], ["Nb", 0.9771, 0.9698, 0.68], ["Be", 0.4243, 0.2836, 0.8334], ["Nb", 0.0123, 0.3191, 0.6379], ["Be", 0.7065, 0.6625, 0.668], ["O", 0.8583, 0.6755, 0.6123], ["O", 0.3435, 0.0414, 0.6477], ["O", 0.9575, 0.9561, 0.61], ["O", 0.2795, 0.811, 0.785], ["Be", 0.4292, 0.2955, 0.7417], ["O", 0.6967, 0.617, 0.6994], ["O", 0.9354, 0.8415, 0.7058], ["Be", 0.6333, 0.2133, 0.6874], ["Nb", 0.1879, 0.6245, 0.7963], ["O", 0.5134, 0.7924, 0.9207], ["O", 0.6029, 0.1995, 0.6565], ["Nb", 0.6645, 0.3428, 0.9263], ["O", 0.1183, 0.1254, 0.7008], ["O", 0.6479, 0.8708, 0.8738], ["O", 0.0906, 0.9319, 0.6573], ["O", 0.4553, 0.4607, 0.9648], ["Nb", 0.4602, 0.125, 0.8759], ["O", 0.5245, 0.0346, 0.8531], ["O", 0.975, 0.6241, 0.7991], ["O", 0.9931, 0.5018, 0.6103], ["Be", 0.7147, 0.0195, 0.6825], ["O", 0.843, 0.4825, 0.9206], ["O", 0.2118, 0.8954, 0.963], ["Be", 0.361, 0.7412, 0.72], ["Be", 0.9403, 0.8233, 0.9492], ["O", 0.3553, 0.0203, 0.9066], ["O", 0.8161, 0.8233, 0.6538], ["O", 0.3761, 0.6975, 0.9619], ["O", 0.1204, 0.4712, 0.6664], ["Be", 0.7592, 0.7872, 0.803], ["O", 0.6948, 0.3728, 0.6089], ["O", 0.456, 0.4927, 0.6122], ["Be", 0.0071, 0.5173, 0.6743], ["O", 0.3849, 0.386, 0.8216], ["O", 0.568, 0.6752, 0.6577], ["O", 0.659, 0.9586, 0.6541], ["O", 0.6218, 0.3076, 0.8784], ["O", 0.3257, 0.2121, 0.6095], ["O", 0.4982, 0.7826, 0.7037], ["O", 0.7218, 0.5286, 0.6576], ["Be", 0.8224, 0.9927, 0.9536], ["O", 0.7741, 0.3513, 0.778], ["O", 0.6705, 0.1737, 0.9156], ["Nb", 0.8331, 0.1627, 0.906], ["Be", 0.8536, 0.0603, 0.8109], ["Nb", 0.966, 0.1849, 0.7226], ["Be", 0.2137, 0.5893, 0.8587], ["Be", 0.0058, 0.3068, 0.9529], ["O", 0.4167, 0.3229, 0.7108], ["O", 0.6276, 0.7776, 0.6126], ["O", 0.6672, 0.8768, 0.9657], ["O", 0.8516, 0.6519, 0.7449], ["O", 0.8744, 0.2103, 0.6117], ["O", 0.9905, 0.3028, 0.9196], ["O", 0.5748, 0.311, 0.8258], ["Nb", 0.2792, 0.3177, 0.691], ["Be", 0.0765, 0.5702, 0.728], ["O", 0.6526, 0.3165, 0.9631], ["O", 0.9642, 0.5182, 0.7053], ["O", 0.9392, 0.9521, 0.9634], ["O", 0.3068, 0.4742, 0.9176], ["O", 0.3548, 0.5163, 0.6873], ["Nb", 0.3458, 0.9754, 0.7604], ["Be", 0.6854, 0.3503, 0.8498], ["O", 0.8509, 0.1796, 0.8686], ["O", 0.315, 0.5643, 0.7846], ["O", 0.4928, 0.0848, 0.7875], ["O", 0.4979, 0.3491, 0.9202], ["Be", 0.8205, 0.6993, 0.7182], ["Be", 0.984, 0.5278, 0.9374], ["Be", 0.6917, 0.4809, 0.6889], ["O", 0.136, 0.6229, 0.9267], ["O", 0.3503, 0.1636, 0.8545], ["Be", 0.5267, 0.7937, 0.9518], ["O", 0.0391, 0.8786, 0.9232], ["O", 0.8993, 0.8287, 0.7894], ["O", 0.3075, 0.6729, 0.8819], ["Be", 0.2051, 0.5049, 0.6948], ["O", 0.2107, 0.1688, 0.9184], ["O", 0.1823, 0.8229, 0.6095], ["Be", 0.5361, 0.632, 0.6266], ["Be", 0.8887, 0.8218, 0.625], ["Nb", 0.9808, 0.745, 0.7717], ["O", 0.1501, 0.9022, 0.7567], ["Nb", 0.8346, 0.4947, 0.6313], ["Be", 0.935, 0.4725, 0.7824], ["O", 0.9624, 0.1252, 0.7553], ["Be", 0.5241, 0.9305, 0.7113], ["Nb", 0.2146, 0.0073, 0.933], ["O", 0.0521, 0.5645, 0.7588], ["O", 0.7886, 0.9819, 0.9192], ["Be", 0.6484, 0.8674, 0.9046], ["O", 0.45, 0.4019, 0.7634], ["O", 0.39, 0.1439, 0.7454], ["O", 0.8765, 0.3844, 0.6558], ["O", 0.6897, 0.3527, 0.7021]]}, "definitions": "The barrier for holes is the channel's valence edge less the insulator's, and that for electrons is the insulator's conduction edge less the channel's. By our own rule, the glass's valence edge passes over one filled level for every 20 anions, which in oxides usually puts it 0.2 to 0.7 eV under the highest, and with nitrogen can put it further. Its conduction edge passes over up to as many empty levels that are spread over fewer than ten atoms.", "run_times": ["r²SCAN and HSE06 on the channel's crystal (4 atoms): 11 s on 16 vCPUs (Intel Xeon).", "melt, quench and vibrations of the glass with PET-MAD, 6 runs (117 atoms): 2,895 to 3,634 s each on 4 vCPUs (AMD EPYC).", "r²SCAN relaxation of the glass in the DFT code, 6 runs (117 atoms): 125 to 491 s each on 16 vCPUs (AMD EPYC).", "levels of the glass in the DFT code, once with HSE06 and twice with dielectric-dependent PBE0, 6 runs (117 atoms): 231 to 994 s each on 16 vCPUs (AMD EPYC, Intel Xeon).", "melt and quench of the insulator on the channel with PET-MAD, 10 runs (307 atoms): 1,601 to 3,157 s each on 16 vCPUs (AMD EPYC).", "r²SCAN relaxation of the stack in the DFT code, 10 runs (397 atoms): 401 to 808 s each on 16 vCPUs (AMD EPYC)."]}